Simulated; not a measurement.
{"guest": "C", "face": "W(100)", "about": "C on the face and between the atoms under it. That bears on whether it gathers at the face of a growing film of W, or is buried in it.", "coverage": "1 C atom in the cell, or 1.2 on each nm²", "method": "Plane-wave PAW DFT in VASP 6.6.1, with its usual datasets at 450 eV. rev-vdW-DF2 made the structures, from the proposals of the learned potential PET-MAD. RPBE, BEEF-vdW and r²SCAN+rVV10 are single points on those, with all lengths scaled to each one's own lattice. The face is an ideal one, in a small cell with no other defect, and energies are electronic unless they say otherwise. The slab is W56, 9.4 Å thick with its lowest 16 atoms held, in a cell of 0.81 nm² by 23 Å. Its k-mesh is 3×3 for structures and 4×4 shifted for energies, which are extrapolated from a Gaussian smearing of 0.2 eV, and have a dipole correction. The slab's runs have no spin, and each state was tested for a magnet from one start in rev-vdW-DF2. Against rev-vdW-DF2's, lengths are +0.8% in RPBE, +0.5% in BEEF-vdW, -0.1% in r²SCAN+rVV10. A depth is measured from the surface that a ball of radius 4 Å traces as it rolls over the film's nuclei. An atom is on the face where that is negative, shallow down to 2.15 Å, and deep from there to 4.3 Å.", "search": "PET-MAD relaxed 130 starts of the atom, on the face and under it, and found 12 minima that leave the other atoms on their sites. DFT relaxed the lowest few of each zone, and also started in up to three shallow holes where PET-MAD has no minimum. A zone's state is the lowest that ended there. Any structure in which whole planes of the film had slid was set aside, even if lower, since these values are for the unfaulted film. PET-MAD then tried 96 bands between near minima, and 48 pushes of the atom. A top is the highest saddle that DFT converged on the lowest route that was found between two states, and was followed down on both sides. A route may begin at any site on the face whose depth is less than −0.8 Å, since moves along the face are taken to be easier. A lower state or route may exist, and a hop this near the face needn't have the bulk's barrier. Last, as a test, each buried state with a film atom over 0.6 Å off its clean site was shaken at random, by about 0.08 Å an atom, and relaxed again. One such shake can miss an unstable state.", "known_errors": ["Our check against measurements, mostly quoted ones, had only lone atoms in pure metals, with no halogen and only two on a lattice site. It added the interstitials' zero-point energies. For the deepest H's energy against the enthalpy of solution in the bulk, in 14 cases (H), rev-vdW-DF2 was off by a mean 0.11 eV (24% of their mean size), and by 21% in the changes between them, which met our mark. The first figure is 42% in RPBE, 52% in BEEF-vdW and 23% in r²SCAN+rVV10. For the face's state against the deepest, beside the enthalpy of segregation, in 15 cases (C, S, Si and H), rev-vdW-DF2 was off by a mean 0.29 eV (23% of their mean size), and by 56% in the changes between them, which missed our mark. The first figure is 25% in RPBE, 25% in BEEF-vdW and 30% in r²SCAN+rVV10. Those on a lattice site were off by 0.70 eV (50%) and 0.75 eV (79%), against measurements that we had marked beforehand as weak.", "For the barriers against measured ones, most of which are of diffusion in the bulk and were set beside the inner hop's, in 15 cases (C, H, N and O), rev-vdW-DF2 was off by a mean 0.24 eV (18% of their mean size), and by 34% in the changes between them, which missed our mark. The first figure is 17% in RPBE, 19% in BEEF-vdW and 19% in r²SCAN+rVV10.", "In random samples, the differences between a case's states and tops moved by a mean 0.01 eV (1% of their mean size) and at most 0.10 eV, in 174 cases, with two more k-points each way in rev-vdW-DF2. Lone atoms' formation energies then moved by a mean 0.01 eV (1% of their mean size) and at most 0.14 eV, in 171 cases. The Bader charges' grid wasn't tested.", "Our DFT code, a second code with its own datasets, differed on the energies between states and tops by a mean 0.02 eV (1% of their mean size) and at most 0.14 eV, in 122 cases, and in r²SCAN+rVV10 by a mean 0.02 eV (1% of their mean size) and at most 0.15 eV, in 122 cases. It didn't repeat the formation energies.", "On lattice sites, a larger slab moved those differences in rev-vdW-DF2 by a mean 0.11 eV (13% of their mean size) and at most 0.53 eV, in 18 cases, and the formation energies by a mean 0.09 eV (5% of their mean size) and at most 0.59 eV, in 20 cases.", "Between the atoms, a larger slab moved those differences in rev-vdW-DF2 by a mean 0.08 eV (4% of their mean size) and at most 0.37 eV, in 9 cases, and the formation energies by a mean 0.05 eV (4% of their mean size) and at most 0.20 eV, in 9 cases.", "With three times the starts, on the same potential, 1 of 119 states and 1 of 15 tops were new or over 0.05 eV lower."], "states": {"on the face": {"formation_energy_eV": {"from": "CH4 less 2 H2, in the gas", "rev-vdW-DF2": -0.31, "RPBE": 0.08, "BEEF-vdW": -0.18, "r²SCAN+rVV10": -0.1, "range": "0.39 eV, 233% of their mean size", "signs": "differ"}, "in_rev-vdW-DF2": {"depth_Å": -1.15, "height_over_the_clean_face's_outermost_atoms_Å": 0.6, "nearest_neighbours_Å": {"W": [2.17, 2.17, 2.17, 2.17, 2.23]}, "bader_charge_e": -1.37, "largest_move_of_a_film_atom_Å": 0.41, "strain_energy_of_the_film_without_its_guests_on_the_structures_mesh_eV": 0.66, "wavenumbers_cm-1": "514 517 566", "it_and_its_neighbours_Å": "C 0.00 0.00 0.60; W 2.09 0.00 0.01; W 0.00 2.09 0.01; W 0.00 -2.09 0.01; W -2.09 0.00 0.01; W 0.00 0.00 -1.63"}}, "shallow": {"formation_energy_eV": {"from": "CH4 less 2 H2, in the gas", "rev-vdW-DF2": 1.72, "RPBE": 2.15, "BEEF-vdW": 1.87, "r²SCAN+rVV10": 1.95, "range": "0.43 eV, 22% of their mean size", "signs": "agree"}, "energy_over_that_on_the_face_eV": {"rev-vdW-DF2": 2.03, "RPBE": 2.07, "BEEF-vdW": 2.04, "r²SCAN+rVV10": 2.05, "range": "0.04 eV, 2% of their mean size", "signs": "agree"}, "in_rev-vdW-DF2": {"depth_Å": 0.69, "height_over_the_clean_face's_outermost_atoms_Å": -0.99, "nearest_neighbours_Å": {"W": [2.0, 2.17, 2.18, 2.22, 2.22, 2.39]}, "bader_charge_e": -1.43, "largest_move_of_a_film_atom_Å": 1.05, "strain_energy_of_the_film_without_its_guests_on_the_structures_mesh_eV": 1.84, "wavenumbers_cm-1": "406 524 735", "it_and_its_neighbours_Å": "C 0.00 0.00 -0.99; W -1.14 0.00 0.65; W -0.08 0.00 -3.16; W 2.14 0.00 -1.42; W -0.07 -2.18 -1.37; W -0.07 2.18 -1.37; W -2.33 0.00 -1.51"}}, "deep": {"formation_energy_eV": {"from": "CH4 less 2 H2, in the gas", "rev-vdW-DF2": 2.62, "RPBE": 3.02, "BEEF-vdW": 2.8, "r²SCAN+rVV10": 2.96, "range": "0.40 eV, 14% of their mean size", "signs": "agree"}, "energy_over_that_on_the_face_eV": {"rev-vdW-DF2": 2.93, "RPBE": 2.94, "BEEF-vdW": 2.98, "r²SCAN+rVV10": 3.06, "range": "0.13 eV, 4% of their mean size", "signs": "agree"}, "in_rev-vdW-DF2": {"depth_Å": 4.22, "height_over_the_clean_face's_outermost_atoms_Å": -4.54, "nearest_neighbours_Å": {"W": [1.95, 1.95, 2.2, 2.2, 2.2, 2.2]}, "bader_charge_e": -1.55, "largest_move_of_a_film_atom_Å": 0.48, "strain_energy_of_the_film_without_its_guests_on_the_structures_mesh_eV": 1.86, "wavenumbers_cm-1": "553 556 980", "it_and_its_neighbours_Å": "C 0.00 0.00 -4.54; W -0.04 0.00 -2.59; W 0.00 0.00 -6.50; W 2.20 0.00 -4.59; W 0.00 -2.20 -4.58; W 0.00 2.20 -4.58; W -2.20 0.00 -4.59"}}}, "barriers": {"rates": "By transition-state theory for one atom, at kT/h over the highest in free energy of the top and the two states, with no tunnelling or count of equivalent paths. Only that atom vibrates, harmonically and as in rev-vdW-DF2, with modes under 50 cm⁻¹ raised to that. At a top it has the two modes across its own motion.", "°C": [200, 300, 400], "from the face to the shallow state": {"route": "PET-MAD's route has 2 saddles, of which DFT tried the highest 1. DFT tried the tops of 2 routes.", "inward": {"barrier_eV": {"rev-vdW-DF2": 2.68, "RPBE": 2.7, "BEEF-vdW": 2.69, "r²SCAN+rVV10": 2.78, "range": "0.10 eV, 4% of their mean size"}, "rev-vdW-DF2_zero_point_change_to_the_top_eV": -0.03, "rev-vdW-DF2_prefactor_at_300_°C_per_s": "1.1e+13", "log10_rate_constant_per_s": {"rev-vdW-DF2": [-15.2, -10.2, -6.7], "RPBE": [-15.4, -10.4, -6.9], "BEEF-vdW": [-15.3, -10.3, -6.8], "r²SCAN+rVV10": [-16.2, -11.1, -7.4], "range": [1.0, 0.9, 0.7]}}, "outward": {"barrier_eV": {"rev-vdW-DF2": 0.65, "RPBE": 0.63, "BEEF-vdW": 0.65, "r²SCAN+rVV10": 0.72, "range": "0.09 eV, 14% of their mean size"}, "rev-vdW-DF2_zero_point_change_to_the_top_eV": -0.04, "rev-vdW-DF2_prefactor_at_300_°C_per_s": "1.1e+13", "log10_rate_constant_per_s": {"rev-vdW-DF2": [6.4, 7.6, 8.5], "RPBE": [6.7, 7.8, 8.6], "BEEF-vdW": [6.5, 7.7, 8.5], "r²SCAN+rVV10": [5.7, 7.0, 8.0], "range": [1.0, 0.8, 0.6]}}, "top_in_rev-vdW-DF2": {"depth_Å": -0.23, "height_over_the_clean_face's_outermost_atoms_Å": -0.31, "nearest_neighbours_Å": {"W": [1.97, 2.04, 2.3]}, "bader_charge_e": -1.25, "largest_move_of_a_film_atom_Å": 0.99, "strain_energy_of_the_film_without_its_guests_on_the_structures_mesh_eV": 1.66, "wavenumbers_cm-1": "270 796", "it_and_its_neighbours_Å": "C 0.00 0.00 -0.31; W -1.77 -0.19 0.53; W 1.65 -0.31 -1.47; W -0.71 1.91 -1.37"}, "minima_on_its_two_sides_in_rev-vdW-DF2": {"outer": {"is": "on the face", "depth_Å": -0.6, "eV_against_the_top_on_the_structures_mesh": -1.1}, "inner": {"is": "shallow", "depth_Å": 0.67, "eV_against_the_top_on_the_structures_mesh": -0.6}}}, "from the shallow state to the deep state": {"route": "PET-MAD's route has 8 saddles, of which DFT tried the highest 4.", "inward": {"no_single_barrier_or_rate": "In rev-vdW-DF2 on the structures' mesh, the route passes a minimum 0.50 eV under this state, at a depth of -0.6 Å, from which it has to climb 3.10 eV. That minimum would hold the atom, and the top's height wouldn't give the time that this way takes.", "top_over_this_state_eV": {"rev-vdW-DF2": 2.64, "RPBE": 2.58, "BEEF-vdW": 2.67, "r²SCAN+rVV10": 2.88, "range": "0.30 eV, 11% of their mean size"}}, "outward": {"no_single_barrier_or_rate": "In rev-vdW-DF2 on the structures' mesh, the route passes a minimum 0.86 eV under this state, at a depth of 2.1 Å, from which it has to climb 2.29 eV. That minimum would hold the atom, and the top's height wouldn't give the time that this way takes.", "top_over_this_state_eV": {"rev-vdW-DF2": 1.74, "RPBE": 1.71, "BEEF-vdW": 1.74, "r²SCAN+rVV10": 1.87, "range": "0.16 eV, 9% of their mean size"}}, "top_in_rev-vdW-DF2": {"depth_Å": 4.19, "height_over_the_clean_face's_outermost_atoms_Å": -4.55, "nearest_neighbours_Å": {"W": [1.99, 2.0, 2.0, 2.02]}, "bader_charge_e": -1.36, "largest_move_of_a_film_atom_Å": 0.36, "strain_energy_of_the_film_without_its_guests_on_the_structures_mesh_eV": 2.12, "wavenumbers_cm-1": "692 749", "it_and_its_neighbours_Å": "C 0.00 0.00 -4.55; W -0.75 -1.84 -4.60; W 1.85 0.75 -4.60; W -0.54 0.60 -2.72; W -0.55 0.57 -6.40"}, "minima_on_its_two_sides_in_rev-vdW-DF2": {"outer": {"is": "deep", "depth_Å": 4.18, "eV_against_the_top_on_the_structures_mesh": -1.33}, "inner": {"is": "deep", "depth_Å": 4.19, "eV_against_the_top_on_the_structures_mesh": -1.66}}}}, "run_times": ["rev-vdW-DF2 single points on a crystal at several volumes in VASP (1 atoms): 403 s on 16 vCPUs (AMD EPYC).", "RPBE single points on a crystal at several volumes in VASP (1 atoms): 21 s on 16 vCPUs (AMD EPYC).", "BEEF-vdW single points on a crystal at several volumes in VASP (1 atoms): 228 s on 16 vCPUs (Intel Xeon).", "r²SCAN+rVV10 single points on a crystal at several volumes in VASP (1 atoms): 94 s on 16 vCPUs (AMD EPYC).", "a search with the learned potential PET-MAD, 6 runs (56 to 57 atoms): 22 to 3,160 s each on 16 vCPUs (AMD EPYC).", "rev-vdW-DF2 relaxation of a slab in VASP, with the learned potential PET-MAD choosing the steps, 13 runs (56 to 57 atoms): 586 to 3,488 s each on 16 vCPUs (AMD EPYC, Intel Xeon).", "rev-vdW-DF2 single point on a slab in VASP, with Bader's charges by critic2, 8 runs (56 to 57 atoms): 671 to 1,026 s each on 16 vCPUs (AMD EPYC, Intel Xeon).", "RPBE, BEEF-vdW and r²SCAN+rVV10 single points on a slab in VASP, 6 runs (56 to 57 atoms): 2,276 to 7,132 s each on 16 vCPUs (AMD EPYC, Intel Xeon).", "rev-vdW-DF2 test for spin in VASP (56 atoms): 2,403 s on 16 vCPUs (AMD EPYC).", "rev-vdW-DF2 test for spin, force constants of a guest, and single point without it in VASP, 5 runs (57 atoms): 2,709 to 15,323 s each on 16 vCPUs (AMD EPYC, Intel Xeon).", "rev-vdW-DF2 search for a saddle in VASP, with the learned potential PET-MAD choosing the steps, 7 runs (57 atoms): 1,951 to 5,051 s each on 16 vCPUs (AMD EPYC, Intel Xeon).", "rev-vdW-DF2 relaxations from a saddle's two sides in VASP, with the learned potential PET-MAD choosing the steps, 2 runs (57 atoms): 5,101 to 7,637 s each on 16 vCPUs (AMD EPYC).", "rev-vdW-DF2 relaxation of a molecule, and its single points in four functionals, in VASP, 2 runs (2 to 5 atoms): 132 to 153 s each on 16 vCPUs (AMD EPYC)."]}